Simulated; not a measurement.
{"formula": "YAuSn", "space_group": "P6_3mc", "property": "surface energy and work function", "of": {"face": "(1 0 -1 2)", "terminations": ["Au, with Sn at 0.57 Å beneath it as cut", "Sn, with Y2Au at 0.59 Å beneath it as cut"]}, "method": {"name": "r²SCAN on a slab", "program": "dft", "known_error": "In our r²SCAN tests, work functions were 0.2 eV too low on average and up to 0.7 (37 faces of 16 crystals), and five elements' mean surface energies within 21% of measurement; compounds' are untested."}, "notes": ["The surface stress is rough: in our test on one face of a metal, it went from 0.8 to 1.9 N/m with the mesh and the thickness.", "The cut breaks 11.7 Y–Au (2.98 to 3.65 Å), 11.7 Y–Sn (3.18 to 3.39 Å), 7.8 Au–Sn (2.81 to 2.96 Å) and 3.9 Y–Y (3.74 Å) bonds per nm², for the two new faces together.", "The slab's two sides differ, so its energy and stress are their means, and any pair of numbers is in the order of the terminations.", "The slab is bare and stoichiometric. A learned potential (PET-OMat) chose its cut and starting positions, from which r²SCAN relaxed it, with its middle held. A reconstruction may have been missed, and no other thickness was tried.", "The values leave out spin–orbit coupling.", "The remaining notes are on the crystal's structure and ground state.", "A real form can lie above another if it is made at high pressure or temperature. DFT can also misrank two forms, as r²SCAN puts rutile above anatase, and hcp Co above bcc."], "caution": "Some of these results are doubtful; see the notes after them.", "values": {"mean_surface_energy_J_per_m2": 1.08, "work_function_eV": [3.81, 4.1], "mean_tensile_surface_stress_averaged_over_directions_N_per_m": 1.3, "outer_atoms_move_out_from_slab_middle_A": [{"Au": -0.67}, {"Sn": 0.16}]}, "structure": {"cell": {"a": 4.669, "c": 7.481}, "sites": [["Y", "2a", 0, 0, 0], ["Au", "2b", "1/3", "2/3", 0.1712], ["Sn", "2b", "1/3", "2/3", 0.775]], "relaxed_in": "r²SCAN", "starting_structure": "a measured one from the Crystallography Open Database", "slab": {"atoms": 30, "thickness_A": 13.7, "surface_cell": {"a": 4.67, "b": 11.02, "gamma": 90.0}}}, "ground_state": {"method": "r²SCAN", "program": "dft", "energy_above_hull_meV_per_atom": 51, "magnetic_order": "none"}, "notes_on_the_results": {"notes": ["Relaxing moves Au atoms by up to 1.1 Å, so the values are of a face that has rearranged, and may no longer end as it was cut.", "Another cut of this face gives 1.11 J/m², as the mean of its two sides.", "The remaining notes are on the crystal's structure and ground state.", "The crystal lies 51 meV per atom above another structure of this formula, one built by analogy with a form of HoAuSn, in space group F-43m."]}, "run_times": {"this_property": ["The learned potential PET-OMat, first guess at the structure, which DFT may not use (6 atoms): 9 s on 4 vCPUs (Intel Xeon).", "The learned potential PET-OMat, screening and relaxations of candidate slabs, 3 runs (at most 112 atoms): from 27 s (1 face) to 4.5 min (12 faces) on 16 vCPUs, summing to 6.0 min.", "r²SCAN relaxation in a fixed cell, 6 runs (cell with vacuum): from 13 s (12 atoms, 64 k-points, 4 steps) to 4.9 min (60 atoms, 16 k-points, 7 steps) on 16 vCPUs (AMD EPYC), summing to 11 min.", "r²SCAN single point, 7 runs: from 31 s (12 atoms, 756 k-points) to 3.2 min (60 atoms, 30 k-points, cell with vacuum) on 16 vCPUs (AMD EPYC), summing to 10 min.", "r²SCAN single point, 4 runs: from 26 s (6 atoms, 1,296 k-points) to 1.9 min (6 atoms, 1,632 k-points) on 4 vCPUs (AMD EPYC), summing to 4.7 min.", "Together these used 7.6 vCPU-hours.", "These runs were for 6 cuts of its faces together."]}}